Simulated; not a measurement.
{"formula": "BaCa2MgSi2O8", "space_group": "P-3", "property": "doping limits", "method": {"name": "r²SCAN supercells of the charged native defects, at one k-point, corrected for their size, and set against HSE06's band edges", "program": "VASP 6.6.1, with our DFT code for the band edges and the permittivity, and pydefect 0.10.1 for the correction", "known_error": "Where two crystals' limits differed by 0.75 eV or more, the one with the lower value had reached the higher measured carrier density in 26 of 26 p-type pairs, mostly against three oxides, and 36 of 47 n-type ones, and in wide gaps the limits can be too hopeful by 0.7 eV or more."}, "notes": ["A limit is the Fermi level at which the first of these native defects costs nothing, and says nothing of whether a dopant dissolves or is shallow.", "The remaining notes are on the crystal's structure and ground state.", "The gap in r²SCAN is typically 20 to 30% too narrow, by our tests."], "caution": "Some of these results are doubtful; see the notes after them.", "values": {"host_band_gap_eV": 6.93, "p_type_limit_above_valence_band_eV": 0.78, "n_type_limit_below_conduction_band_eV": 1.5, "growth_for_these_limits": "the best for each doping", "are_only_lower_bounds": true}, "structure": {"cell": {"a": 5.425, "c": 6.8}, "sites": [["Ba", "1a", 0, 0, 0], ["Ca", "2d", "1/3", "2/3", 0.3407], ["Mg", "1b", 0, 0, 0.5], ["Si", "2d", "1/3", "2/3", 0.7727], ["O", "2d", "1/3", "2/3", 0.0085], ["O", "6g", 0.1163, 0.3544, 0.6752]], "relaxed_in": "r²SCAN", "starting_structure": "a measured one from the Crystallography Open Database"}, "ground_state": {"method": "r²SCAN", "program": "our DFT code", "energy_above_hull_meV_per_atom": 0, "magnetic_order": "none"}, "notes_on_the_results": {"notes": ["The limits are from vacancies of Ba, Ca, Mg, Si and O; the vacancy of a whole SiO₄ ion; interstitial Ba, Ca, Mg, Si and O; the antisites O on Ba, O on Ca, O on Mg, O on Si, Ba on O, Ca on O, Mg on O, Si on O, Si on Ca, Si on Mg and Mg on Si. Net charges are in brackets, with any spin. With its electrons paired, each is taken at its usual charges, or, if it has none, at growing charges of both signs, up to one that is too great for it, and beyond 4 only as far as its ions' full charges lead. Unpaired electrons are tried where one of those states has a level for them. A listed state needn't be the defect's stable one anywhere in the gap, and at a high charge may include carriers that the host traps beside it. No molecular ion was calculated as an interstitial. The supercell has 112 atoms, and its images lie 10.9 Å apart. There, at one mean-value k-point, away from Γ, VASP relaxed 162 defect structures with PBEsol, and then, with r²SCAN, each defect's best at each charge that it held. A relaxation stops, often at its first step in the second functional, once it is predicted to gain under 4 meV more in the first or 8 meV in the second, and that gain is counted. One that runs out of steps may have up to 50 meV left. The size correction (after Kumagai and Oba) uses a static permittivity of 10.2 to 13.8 by axis.", "Aligned by the mean electrostatic potential, HSE06's valence-band top lies 0.79 eV below r²SCAN's, and its conduction-band bottom 0.15 eV above r²SCAN's, whose gap is 5.99 eV with the supercell's settings. The chemical potentials are bounded by the crystal's competing phases, calculated in our DFT code with r²SCAN at 0 K, and by O₂ at 1000 K and 1 bar, with free energies from CODATA and the NIST-JANAF tables. Any lower form of its own formula is ignored.", "p-type limit: 0.78 eV, counted from the valence-band top into the gap. With the Fermi level there, the O vacancy (2+) and the SiO₄ vacancy (4+) cost nothing. This is in the growth that favours p-type doping most, with chemical potentials, counted from the elements at 0 K, of −5.63 eV for Ba, −5.70 eV for Ca, −4.93 eV for Mg, −7.49 eV for Si and −1.10 eV for O, in equilibrium with O₂ gas at 1000 K and 1 bar, solid Ca₂SiO₄ from the Materials Project and solid CaMgSiO₄ from the Materials Project.", "In that growth, with the Fermi level at the valence-band top, the formation energies, in the order in which the donors would pin it, are −1.56 eV for the O vacancy (2+), −3.13 eV for the SiO₄ vacancy (4+), −0.82 eV for Si on Mg (2+), −1.52 eV for Mg on O (4+), −0.37 eV for interstitial Mg (2+), −0.48 eV for Ca on O (4+), −0.22 eV for the SiO₄ vacancy (3+, spin 1/2), −0.12 eV for Si on Ca (2+), 0.02 eV for Ba on O (4+), 0.46 eV for interstitial Si (4+), 0.59 eV for interstitial Ca (2+), 2.12 eV for Mg on O (3+, spin 1/2), 3.85 eV for Si on O (4+), 4.97 eV for Si on O (5+, spin 1/2), 3.06 eV for Ca on O (3+, spin 1/2), 3.63 eV for interstitial Si (3+, spin 1/2), 4.18 eV for Ba on O (3+, spin 1/2), 3.95 eV for interstitial Ba (2+), 6.59 eV for Si on O (3+, spin 1/2), 4.62 eV for Mg on O (2+), 4.75 eV for O on Si (2+), 5.47 eV for Ca on O (2+), 2.89 eV for the O vacancy (+, spin 1/2), 8.27 eV for Ba on O (2+), 9.03 eV for Si on O (2+), 4.73 eV for Si on Ca (+, spin 1/2), 4.96 eV for Si on Mg (+, spin 1/2), 5.59 eV for interstitial Mg (+, spin 1/2), 5.91 eV for O on Si (+, spin 1/2), 6.43 eV for interstitial Ca (+, spin 1/2), 6.71 eV for O on Ba (+, spin 1/2), 9.17 eV for interstitial Ba (+, spin 1/2), 9.77 eV for Mg on O (+, spin 1/2), 10.52 eV for Ca on O (+, spin 1/2), 13.10 eV for Ba on O (+, spin 1/2) and 13.17 eV for Si on O (+, spin 1/2). Where a defect costs more at a greater charge, by these energies it never takes that charge with the Fermi level in the gap. For Si on O (6+) there is only a rough estimate from PBEsol, by which it would pin the Fermi level later. Around the O vacancy (2+), its nearest Si (at first 1.64 Å away) moves about 0.95 Å outwards.", "n-type limit: 1.50 eV, counted from the conduction-band bottom into the gap. With the Fermi level there, the Ca vacancy (2−) costs nothing. This is in the growth that favours n-type doping most, with chemical potentials, counted from the elements at 0 K, of −1.38 eV for Ba, −1.56 eV for Ca, −0.90 eV for Mg, 0.00 eV for Si and −5.04 eV for O, in equilibrium with elemental Si, solid Ca₂SiO₄ from the Materials Project, solid Ba₃CaSi₂O₈ from Alexandria and solid MgO from the Materials Project. The limit depends on how stable solid Ba₃CaSi₂O₈ really is, for which only a predicted structure was used.", "In that growth, with the Fermi level at the conduction-band bottom, the formation energies, in the order in which the acceptors would pin it, are −3.00 eV for the Ca vacancy (2−), −2.66 eV for the Mg vacancy (2−), −2.43 eV for the Ba vacancy (2−), −1.78 eV for Mg on Si (2−), −3.22 eV for O on Ca (4−), −2.67 eV for O on Mg (4−), −2.62 eV for O on Ba (4−), −2.35 eV for the Si vacancy (4−), −0.96 eV for interstitial O (2−), 0.22 eV for O on Ca (3−, spin 1/2), 0.57 eV for O on Ba (3−, spin 1/2), 0.63 eV for O on Mg (3−, spin 1/2), 1.09 eV for the Si vacancy (3−, spin 1/2), 0.76 eV for Si on O (2−), 1.21 eV for Si on O (3−, spin 1/2), 1.76 eV for Si on O (4−), 4.35 eV for O on Si (4−), 5.50 eV for Mg on O (5−, spin 1/2), 6.20 eV for Ca on O (5−, spin 1/2), 5.18 eV for Mg on O (4−), 6.03 eV for Ca on O (4−), 5.27 eV for Mg on O (3−, spin 1/2), 9.19 eV for Ba on O (5−, spin 1/2), 5.75 eV for O on Si (3−, spin 1/2), 4.19 eV for O on Ca (2−), 6.30 eV for Ca on O (3−, spin 1/2), 4.42 eV for O on Mg (2−), 9.03 eV for Ba on O (4−, spin 1), 4.70 eV for O on Ba (2−), 2.52 eV for Si on O (−, spin 1/2), 2.57 eV for the Ca vacancy (−, spin 1/2), 2.87 eV for interstitial O (−, spin 1/2), 2.88 eV for Mg on Si (−, spin 1/2), 5.80 eV for Mg on O (2−), 9.24 eV for Ba on O (3−, spin 1/2), 7.38 eV for Ca on O (2−), 4.04 eV for the Ba vacancy (−, spin 1/2), 9.69 eV for Ba on O (2−), 10.08 eV for O on Si (2−), 6.83 eV for Mg on O (−, spin 1/2), 7.69 eV for Ca on O (−, spin 1/2), 8.52 eV for O on Ca (−, spin 1/2), 9.28 eV for O on Mg (−, spin 1/2), 9.76 eV for O on Ba (−, spin 1/2), 10.09 eV for Ba on O (−, spin 1/2) and 13.94 eV for O on Si (−, spin 1/2). Where a defect costs more at a greater charge, by these energies it never takes that charge with the Fermi level in the gap. For a lower form of O on Si (4−) and O on Si (6−) there is only a rough estimate from PBEsol, by which each would pin the Fermi level later. Around the Ca vacancy (2−), its 7 nearest O (at first 2.26 to 2.73 Å away) move about 0.15 Å outwards.", "HSE06 often falls short in a gap this wide. DD-RSH-CAM, a hybrid whose exact exchange follows the crystal's screening in r²SCAN, puts the band edges 8.8 eV apart, by our DFT code and without spin–orbit coupling. In oxides that is often 0.5 eV or more too wide. With its edges in place of HSE06's, the same defects would give a p-type limit of 2.12 eV and an n-type limit of 2.03 eV. In our tests on four oxides and nitrides, published n-type limits lay within about 0.2 eV of DD-RSH-CAM's, and three p-type ones between the two hybrids'.", "O on Ba (2+), O on Ca (2+), O on Ca (+), O on Mg (2+), O on Mg (+), O on Si (4+), O on Si (3+) and the Mg vacancy (−) are left out, since each doesn't hold that charge here, and takes electrons from the valence band or from distant atoms. Whether a defect holds a charge was tested only in PBEsol or r²SCAN, so a state that is left out might be held with the Fermi level between r²SCAN's band edge and HSE06's. The p-type limit lies beyond r²SCAN's own band edge, so such a state could pin the Fermi level sooner. One of the runs for O on Ca (4−) gave no usable energy, so a cheaper form may have been missed. A hole or an electron in a wide orbital that is made of a band's own states is taken to move with that band's edge from r²SCAN to HSE06. The formation energies above include that change, which is 0.79 eV for O on Ba (+, spin 1/2) and 0.79 eV for the Ba vacancy (−, spin 1/2).", "A self-trapped hole in the perfect crystal, which isn't counted here, costs nothing with the Fermi level 1.03 eV above the valence-band top, so by this method it pins the Fermi level there first.", "The remaining notes are on the crystal's structure and ground state.", "Learned potentials relaxed some other structures of this formula and put them higher, and DFT didn't calculate them, so one may still be lower."]}, "run_times": {"this_property": ["Our DFT code, r²SCAN single point (14 atoms, 72 k-points): 8 s on 4 vCPUs (AMD EPYC).", "Our DFT code, HSE06 single point with band energies (14 atoms, 36 k-points, bands at 1 k-point): 34 s on 16 vCPUs (AMD EPYC).", "Our DFT code, r²SCAN single point with band energies (14 atoms, 135 k-points, bands at 4 k-points): 8 s on 4 vCPUs (AMD EPYC).", "Our DFT code, r²SCAN DFPT Γ-point phonons, permittivity and Born charges with their ground state (14 atoms, 72 k-points, further k-points of its own for the field's response): 18 s on 16 vCPUs (AMD EPYC).", "pydefect, finite-size charge corrections, 247 runs: 2 to 4 s each on 4 vCPUs, summing to 10 min.", "Our DFT code, r²SCAN DFPT permittivity and Born charges with their ground state (14 atoms, 72 k-points, further k-points of its own for the field's response): 7 s on 16 vCPUs (AMD EPYC).", "Our DFT code, RPA@r²SCAN dielectric matrix at one q-point with its ground state (14 atoms, 3 k-points, 723 empty bands, 150 eV screening cutoff): 7 s on 16 vCPUs (AMD EPYC).", "Our DFT code, DD-RSH-CAM single point (14 atoms, 36 k-points): 23 s on 16 vCPUs (AMD EPYC).", "Our DFT code, DD-RSH-CAM's screened stand-in single point with band energies (14 atoms, 36 k-points, bands at 1 k-point): 29 s on 16 vCPUs (AMD EPYC).", "Its runs, timed or not, include those on the perfect crystal, and any on an element, but not those behind its hull of competing phases."]}}